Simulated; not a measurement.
{"formula": "Cs3RbNa2Bi2", "space_group": "P3m1", "property": "relaxed structure and formation energy", "method": {"name": "r²SCAN+rVV10", "program": "dft"}, "notes": ["A learned potential took the relaxation's first steps, and DFT finished it. No distortion of lower symmetry was looked for, except any that an order of spins or orbitals brings, so the crystal may be unstable against one.", "The hull is built from a list of measured and predicted phases of these elements, in the same method. Most of those were relaxed by a learned potential and then loosely by DFT, which in a few left the potential's cell as it was.", "Without spin–orbit coupling, which lowers free atoms of Tl, Pb, Bi and Po, the cohesive energy is too high.", "A label such as Cs1 counts that element's sites, in the structure's order.", "The formation energy is relative to bcc Cs, bcc Rb, bcc Na and rhombohedral Bi.", "Our list of phases has no other structure of this formula, so none was compared.", "Without spin–orbit coupling, the gap in r²SCAN+rVV10 of a compound of Pb, Bi or Po can be far wider than the real one, as it is in PbTe and Bi₂Te₃.", "With spin–orbit coupling a gap in r²SCAN+rVV10 is usually too narrow, so it needn't be nearer the real one than the gap without."], "caution": "Some of these results are doubtful; see the notes after them.", "values": {"formation_energy_eV_per_atom": -0.52, "energy_above_hull_meV_per_atom": 5, "cohesive_energy_eV_per_atom": 1.84, "band_gap_eV": 0.43, "gap_is_direct": true, "least_direct_gap_eV": 0.43, "density_g_per_cm3": 4.32, "volume_Å3_per_atom": 45.56, "magnetic_order": "none", "formation_energy_with_spin_orbit_eV_per_atom": -0.515, "band_gap_with_spin_orbit_eV": 0.0, "states_at_fermi_level_with_spin_orbit_per_eV_per_atom": null, "dimensions_of_bonding": 3, "is_polar": true, "nearest_neighbours_Å": {"Na–Bi": 3.37, "Rb–Na": 3.87, "Cs–Na": 3.92, "Cs–Bi": 3.93}, "neighbours": {"Cs1": "3 Na at 3.92 Å, 4 Bi (3 at 3.93 and 1 at 4.05 Å), 3 Rb at 3.97 Å and 1 Cs at 4.07 Å", "Cs2": "4 Bi (3 at 3.95 and 1 at 4.21 Å), 3 Na at 3.96 Å and 4 Cs (3 at 3.99 and 1 at 4.07 Å)", "Cs3": "4 Bi (3 at 3.96 and 1 at 4.20 Å), 3 Na at 3.99 Å, 3 Cs at 3.99 Å and 1 Rb at 4.02 Å", "Rb": "3 Na at 3.87 Å, 4 Bi (3 at 3.90 and 1 at 4.11 Å) and 4 Cs (3 at 3.97 and 1 at 4.02 Å)", "Na1": "3 Bi at 3.37 Å and 6 Cs (3 at 3.92 and 3 at 3.96 Å)", "Na2": "3 Bi at 3.37 Å, 3 Rb at 3.87 Å and 3 Cs at 3.99 Å", "Bi1": "3 Na at 3.37 Å, 3 Rb at 3.90 Å and 5 Cs (3 at 3.96, 1 at 4.05 and 1 at 4.21 Å)", "Bi2": "3 Na at 3.37 Å, 7 Cs (3 at 3.93, 3 at 3.95 and 1 at 4.20 Å) and 1 Rb at 4.11 Å"}, "lowest_mixture_of_other_formulas": [{"formula": "Cs2NaBi", "space_group": "P6_3/mmc", "share_of_atoms": 0.667, "formation_energy_eV_per_atom": -0.53, "structure_is_from": "OQMD"}, {"formula": "CsRb2Bi", "space_group": "Fm-3m", "share_of_atoms": 0.167, "formation_energy_eV_per_atom": -0.526, "structure_is_from": "the Materials Project"}, {"formula": "RbNa2Bi", "space_group": "Fm-3m", "share_of_atoms": 0.167, "formation_energy_eV_per_atom": -0.506, "structure_is_from": "the Materials Project"}], "energy_above_that_mixture_meV_per_atom": 5}, "structure": {"cell": {"a": 5.843, "c": 12.327}, "sites": [["Cs", "1a", 0, 0, 0], ["Cs", "1a", 0, 0, 0.3302], ["Cs", "1b", "1/3", "2/3", 0.5036], ["Rb", "1b", "1/3", "2/3", 0.83], ["Na", "1c", "2/3", "1/3", 0.1626], ["Na", "1c", "2/3", "1/3", 0.6757], ["Bi", "1a", 0, 0, 0.6718], ["Bi", "1b", "1/3", "2/3", 0.1631]], "relaxed_in": "r²SCAN+rVV10", "before_relaxation": {"source": "a calculated one from the Open Quantum Materials Database", "space_group": "P3m1", "cell": {"a": 5.896, "c": 12.653}, "sites": [["Cs", "1a", 0, 0, 0], ["Cs", "1a", 0, 0, 0.3273], ["Cs", "1b", "1/3", "2/3", 0.5037], ["Rb", "1b", "1/3", "2/3", 0.8247], ["Na", "1c", "2/3", "1/3", 0.1641], ["Na", "1c", "2/3", "1/3", 0.6716], ["Bi", "1a", 0, 0, 0.6693], ["Bi", "1b", "1/3", "2/3", 0.1631]]}}, "notes_on_the_results": {"notes": ["The values with spin–orbit coupling rest on a further run, with no atom moved. All the others leave it out. Its states at the Fermi level have no value with spin–orbit coupling, since the mesh of k-points doesn't resolve so few.", "With a gap as narrow as this crystal's, r²SCAN+rVV10 can put the wrong valley lowest, as it does in Ge.", "The relaxed crystal is itself among the listed phases, one from OQMD.", "No moments survive from a start with parallel spins.", "The band gap is direct, at Γ.", "With spin–orbit coupling any gap is at most 0.02 eV."], "on_the_method": {"known_error": "On compounds with a large volume per atom in our tests, it missed measured formation enthalpies by 0.06 eV per atom and volumes by 1.7% on average. Its competing phases and elements may have used any of our builds. Put on one zero, their energies agreed within 0.13 meV per atom in nine of ten, but about one magnetic run in fifty ended in another state."}}, "run_times": {"relaxation_and_ground_state": ["The learned potential PET-MAD, first guess at the structure, which DFT may not use (8 atoms): 16 s on 4 vCPUs (Intel Xeon).", "r²SCAN+rVV10 single point, 2 runs (8 atoms): 16 s (50 k-points) and 24 s (36 k-points, spin-polarised) on 4 vCPUs (Intel Xeon).", "r²SCAN+rVV10 relaxation, 2 runs (8 atoms): 7 s (75 k-points, 6 steps) and 7 s (144 k-points, 4 steps) on 16 vCPUs (AMD EPYC).", "r²SCAN+rVV10 single point with band energies (8 atoms, 81 k-points, bands at 76 k-points): 9 s on 16 vCPUs (AMD EPYC).", "r²SCAN+rVV10 single point with band energies (8 atoms, 81 k-points, bands at 4 k-points): 18 s on 4 vCPUs (Intel Xeon).", "r²SCAN+rVV10+SOC single point with band energies (8 atoms, 50 k-points, bands at 9 k-points): 21 s on 16 vCPUs (Intel Xeon).", "r²SCAN+rVV10+SOC single point with density of states (8 atoms, 75 k-points, 600-point k-mesh for the density of states): 2.1 min on 16 vCPUs (Intel Xeon).", "Together these used 50 vCPU-minutes."]}}